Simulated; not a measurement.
{"formula": "SrTiO3", "space_group": "I4/mcm", "property": "point defect", "of": {"defect": "Ti on Sr's site"}, "method": {"name": "DD-RSH-CAM supercell at one k-point, with the atoms held where r²SCAN left them after a search in PBEsol, and corrected for its size", "program": "Our DFT code for the hybrid's energies, with VASP 6.6.1 for the search and the defect's orbitals, our DFT code for the band gap and the permittivities, and pydefect 0.10.1 for the correction", "known_error": "This sort of defect wasn't checked systematically, but donors' levels deeper than 0.1 eV were 0.4 eV from measured ones on average, and anion vacancies' 0.2 eV. Those checks against measurement, and any on this hybrid's levels in the notes, took its energies from VASP, and weren't repeated with our DFT code's, which are used here."}, "notes": ["Charges from +2 to 0 were calculated, in a supercell of 60 atoms whose images lie 9.6 Å apart. There, at one mean-value k-point, away from Γ, VASP relaxed nine defect structures with PBEsol, and then, with r²SCAN, the best at each charge that the defect held. A relaxation stops, often at its first step in the second functional, once it is predicted to gain under 4 meV more in the first or 8 meV in the second, and that gain is counted. One that runs out of steps may have up to 50 meV left. The size correction (after Kumagai and Oba) uses a static permittivity taken as over 200. In our DFT code's perturbation theory with r²SCAN a polar vibration is imaginary, at 88i cm⁻¹, so the crystal has no static permittivity of its own, and that vibration is taken as real and very soft.", "Where Ti has a partly filled d or f shell, its levels are less sure, since its structures and spins are r²SCAN's, and a hybrid too can misplace such a shell.", "The remaining notes are on the crystal's structure and ground state.", "The gap in r²SCAN is typically 20 to 30% too narrow, by our tests."], "caution": "Some of these results are doubtful; see the notes after them.", "structure": {"cell": {"a": 5.518, "c": 7.827}, "sites": [["Sr", "4b", 0, 0.5, 0.25], ["Ti", "4c", 0, 0, 0], ["O", "4a", 0, 0, 0.25], ["O", "8h", 0.2333, 0.7333, 0]], "relaxed_in": "r²SCAN", "starting_structure": "a calculated one from the Materials Project"}, "values": {"host_band_gap_eV": 4.31, "stable_charges": [2, 1, 0], "further_charges_may_be_stable": true, "transition_levels": [{"charges": "+2/+1", "above_valence_band_eV": 2.92, "below_conduction_band_eV": 1.39}, {"charges": "+1/0", "above_valence_band_eV": null, "below_conduction_band_eV": null}]}, "ground_state": {"method": "r²SCAN", "program": "our DFT code", "energy_above_hull_meV_per_atom": 0, "magnetic_order": "none"}, "notes_on_the_results": {"notes": ["By its imaginary polar vibration the perfect crystal would distort at 0 K, and these numbers are for the undistorted form.", "VASP then ran DD-RSH-CAM on three of the defect's structures and on the perfect cell, with the atoms held. Those are the states that were stable in r²SCAN or might become so, and the hybrid hasn't tested any other charge. The valence-band top is the perfect cell's highest level, moved by r²SCAN's step from its k-point to the true top, and the gap of 4.3 eV is DD-RSH-CAM's by our DFT code. DD-RSH-CAM's share of exact exchange falls from 100% at short range to 18% at long range, which is the inverse of the crystal's electronic permittivity, and is half way between at 0.3 Å. Where a band edge is made of d levels whose shell isn't full, DD-RSH-CAM's gap can be far too wide: by 1 to 3 eV in the monoxides from MnO to NiO (Liu et al., 2020, J. Phys.: Condens. Matter 32, 015502). In our tests it is 0.7 eV too wide in TiO₂, whose shell is empty, and in LiCoO₂, whose cobalt has no moment, it is 6.5 eV where HSE06 gives 4.2. Our DFT code then ran each of VASP's DD-RSH-CAM supercells again, with its own PAW files, starting from VASP's spins, and sought no other spin. The hybrid's energies and forces, the potentials for its size corrections and the perfect cell's levels are all our DFT code's. VASP's runs give only the shapes and heights of the defect's orbitals, which decide whether a state counts, and the atoms' shares of the spin.", "As the Fermi level rises through the gap, the defect's charge goes from +2 to +1, then 0. (+2/+1) lies 2.92 eV above the valence-band top and 1.39 eV below the conduction-band bottom. (+1/0) isn't settled: at a charge of 0, a further electron may well be held like the one before it, but this method can't show by how much. It isn't known whether the defect can turn negative.", "Counting from the valence-band top, the study from r²SCAN's energies, in HSE06's gap of 3.4 eV, has (+2/+1) at 2.74 eV; (+1/0) not settled. That puts (+2/+1) 0.65 eV below HSE06's conduction-band bottom. That study's energy at a charge of +1 isn't plain r²SCAN's, whose self-interaction tends to spread a carrier. The trapped electron's energy is taken from its orbital, as calculated in the same structure without that carrier. That study's figures are by VASP.", "At a charge of +2, it has 6 O at 1.83 to 2.45 Å, where Sr had 12 O at 2.67 to 2.86 Å (of which 6 O are now 3.37 to 3.70 Å away), and lies 0.9 Å off the site. At a charge of +1, with one unpaired electron and 94% of the atoms' spin on one Ti, it has 6 O at 1.94 to 2.36 Å, where Sr had 12 O at 2.67 to 2.86 Å (of which 6 O are now 3.33 to 3.64 Å away), and lies 0.9 Å off the site.", "At a charge of +2, DD-RSH-CAM leaves a force of 0.9 eV/Å, net of any in the perfect cell, on an atom, so that state might gain up to some tenths of an eV by relaxing. With self-interaction taken out, the study in r²SCAN traps an electron 0.65 eV from the conduction-band bottom, at a charge of +1. Methods can differ by half an eV or more on such a carrier, even on one structure.", "Places off the site weren't searched at a charge of +2, and so small an ion may lie lower at one. Only the nearest neighbours are listed, so longer bonds may be left out."]}, "run_times": {"this_property": ["Our DFT code, r²SCAN DFPT permittivity and Born charges with their ground state (10 atoms, 5×5×5 k-mesh, further k-points of its own for the field's response): 9 s on 16 vCPUs (AMD EPYC).", "Our DFT code, RPA@r²SCAN dielectric matrix at one q-point with its ground state (10 atoms, 4 k-points, 1,070 empty bands, 150 eV screening cutoff): 11 s on 16 vCPUs (AMD EPYC).", "Our DFT code, DD-RSH-CAM single point (10 atoms, 75 k-points): 15 s on 16 vCPUs (AMD EPYC).", "Our DFT code, DD-RSH-CAM's screened stand-in single point with band energies (10 atoms, 75 k-points, bands at 3 k-points): 39 s on 16 vCPUs (AMD EPYC).", "Our DFT code, r²SCAN single point, 2 runs (10 atoms): 5 s (75 k-points) and 8 s (7×7×7 k-mesh) on 4 vCPUs (AMD EPYC).", "Our DFT code, HSE06 single point with band energies (10 atoms, 75 k-points, bands at 3 k-points): 20 s on 16 vCPUs (AMD EPYC).", "Our DFT code, r²SCAN single point with band energies (10 atoms, 6×6×6 k-mesh, bands at 4 k-points): 7 s on 4 vCPUs (AMD EPYC).", "Our DFT code, r²SCAN DFPT Γ-point phonons, permittivity and Born charges with their ground state (10 atoms, 5×5×5 k-mesh, further k-points of its own for the field's response): 16 s on 16 vCPUs (AMD EPYC).", "pydefect, finite-size charge corrections, 15 runs: 1 to 4 s each on 4 vCPUs (AMD EPYC), summing to 36 s.", "Our DFT code, DD-RSH-CAM single point of a supercell, 4 runs (60 atoms, 1 k-point): from 90 s to 15 min (spin-polarised) on 4 vCPUs (Intel Xeon), summing to 26 min.", "Its runs, timed or not, include those on the perfect crystal, and the semilocal search for the defect's structures."]}}